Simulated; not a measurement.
{"formula": "SrCaZn2Ge2", "space_group": "P-3m1", "property": "optical response and colour of a metal", "method": {"name": "r²SCAN", "program": "dft", "known_error": "In our tests on 21 metals, its reflectance near 633 nm missed the measured one by 4 percentage points in the median, but by 19 to 28 in copper, TiN and AuAl₂, and in an earlier test by 38 in VN."}, "notes": ["The spectrum is that of independent particles, without local fields or spin–orbit coupling. The free electrons' damping isn't calculated, but taken as 0.1 eV. The transitions between bands are smeared by 0.1 eV, and their lifetimes, which would smooth peaks and dips, are left out.", "A reflectance is a flat surface's at normal incidence, and the colour is that of its mirror reflection in daylight. They and ε are means over polarisations. The film is free-standing and has that mean ε, and the sunlight is AM1.5G. The sphere is far smaller than the wavelength, and a value for a range is a mean over photon energy."], "caution": "Some of these results are doubtful; see the notes after them.", "values": {"unscreened_plasma_energy_of_free_electrons_eV": null, "polarisation_of_plasmon_and_onset": "none, as they are those of the mean ε", "lowest_plasmon_eV": null, "interband_onset_eV": null, "reflectance_percent": {"450 nm": 47, "550 nm": 57, "633 nm": 58, "650 nm": 57}, "permittivity_at_633_nm": {"ε1": 13, "ε2": 31}, "interband_ε2": {"0.5 eV": 3.0, "0.75 eV": 0.15, "1 eV": 1.5, "1.25 eV": 14, "1.5 eV": 22, "2 eV": 31, "3 eV": 9.2, "5 eV": 6.7}, "colour_CIELAB": {"L*": 80, "a*": -3, "b*": 9, "C*": 10}, "sunlight_absorbed_by_an_opaque_piece_percent": 50, "daylight_through_a_10_nm_film_percent": 17, "width_of_hyperbolic_range_eV": 0.0, "absorption_of_a_small_sphere_in_water_um2_per_um3": {"400 to 700 nm": 16, "700 to 1350 nm": 2.1}, "mean_interband_ε2_from_800_to_2500_nm": 7.7}, "structure": {"cell": {"a": 4.299, "c": 8.615}, "sites": [["Sr", "1a", 0, 0, 0], ["Ca", "1b", 0, 0, 0.5], ["Zn", "2d", "1/3", "2/3", 0.2672], ["Ge", "2d", "1/3", "2/3", 0.7391]], "relaxed_in": "r²SCAN", "starting_structure": "a calculated one from the Open Quantum Materials Database"}, "ground_state": {"method": "r²SCAN", "program": "dft", "energy_above_hull_meV_per_atom": 0, "magnetic_order": "none"}, "notes_on_the_results": {"notes": ["In this method it is a semimetal, whose few free carriers depend on how the Fermi level is smeared. Their plasma energy comes out about 1.3 eV (1.4 across c and 0.8 along c), which is too rough to count as a value, and the plasmon gets none either.", "Up to 8 eV, the mean ε₂ of the transitions between bands has local peaks of 31 at 2.0 eV and 13 at 3.6 eV. It is already over 1 at 0.3 eV, the lowest energy that is looked at, so no onset is given. But it falls under 1 higher up. Counting only energies below 5 eV, it stays there longest from 0.62 eV, and that stretch ends at 0.98 eV.", "At 633 nm, by axis, ε is 21 + 37i across c and −2.1 + 20i along c. Depending on the polarisation, it reflects 59% across c and 56% along c, a contrast of 3 points.", "Between 0.5 and 5 eV, a small sphere of it in water absorbs with its most prominent peak at 3.04 eV, where its cross-section for each volume is 29 μm² per μm³ and ε is −0.75 + 10i for the polarisation that absorbs most. By 5 eV that cross-section has risen further, to 71. The sphere's plasmon needs ε₁ near −3.5 and a small ε₂.", "From 3.55 eV to 5.56 eV, ε₁ is negative for one polarisation and positive for another, and that is the widest of several such stretches. But to count as hyperbolic it has to be larger in size than ε₂ in both, and no such range is 0.05 eV wide. Within that stretch it comes nearest at 4.36 eV, where ε is −4.9 + 8.8i across c and 3.2 + 6.1i along c."]}, "run_times": {"this_property": ["r²SCAN single point with independent-particle optics (6 atoms, 500 k-points, 86 bands, k·p interpolation between the k-points): 48 s on 4 vCPUs (AMD EPYC)."]}}